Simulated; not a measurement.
{"film": "amorphous In–Ga oxide (In:Ga = 2:1)", "defect": "one added H", "method": "Plane-wave PAW DFT in VASP 6.6.1, with the potentials In_d, Ga_d_GW, Zn, O and H, at 450 eV, in a periodic amorphous cell of about 72 metal atoms, made self-consistent at the one k-point (¼, ¼, ¼). Each run begins with a rough one in PBEsol, which in a charged cell gives a BRMIX warning, as it starts from neutral atoms. Every run is a single point at a structure that r²SCAN relaxed in our DFT code, in a cell that a learned potential had quenched. A defect's structure is a minimum from a search about one site. It needn't be the lowest there, nor its charge the stable one. The cell has one defect for about 100 O, and a uniform background cancels any charge. Its O are matched to the perfect film's by the least movement, which also names any vacant site, and a distance from the defect is from the nearest of that site and its H. r²SCAN and LAK are meta-GGAs, and HSE06 is a screened hybrid. A quadrupole coupling, as NMR sees it, is C_Q = eQV_zz/h, where V_zz is the largest principal value in size of the electric field gradient at the nucleus, with the atoms at rest and no spin. η is that tensor's asymmetry, from 0 to 1, and near 1 the sign of C_Q means little. Q is 2.85783 for ²H, −25.58 for ¹⁷O, 772 for ¹¹⁵In, 107 for ⁷¹Ga and 122 for ⁶⁷Zn, in mb (Pyykkö, Mol. Phys. 116, 1328, 2018), the last good to 8%. The cores are frozen, so their polarisation is left out. The atoms described are any H, any hydroxyl's O, the nearest metal to any H on metal and, where electrons are trapped, the nearby metal or pair of metals whose spheres gain most s electrons in r²SCAN. Beside an H, those must also match the metals that hold the electrons in our DFT code. If that leaves no O or no metal, the most changed one is added, which is that within 4 Å whose 1s level the defect moves most, up or down. In, Ga and Zn count as bonded to O within 2.65, 2.35 and 2.5 Å, and to H within 2.45, 2.2 and 2.25, and H to O within 1.3.", "film's_making": "The film is modelled by 8 cubic, periodic and stoichiometric cells of 180 atoms, with no surface and no hydrogen of their own. A learned potential cooled each from a melt, at 10 K/ps from 1,900 to 700 K, at no pressure. r²SCAN relaxed the cells to zero pressure, though a cube keeps a shear stress of about 1 GPa, and aged them: it put a vacancy (neutral, and +2) or a proton at each O, or a hydride beside each metal atom, relaxed, undid that and relaxed again, and kept any form that was over 0.04 eV lower with no O–O or metal–metal bond. A wider search can still find lower ones. A sputtered or ALD film isn't made so, and its structure may differ.", "known_errors": "Against PySCF's r²SCAN with all electrons in 11 small molecules, the gradients at In, Ga and Zn were on average 10 to 12% too small with the usual potentials, and 2 to 4% with semicore ones, which free the next s and p shells. With either they were about 4% too small at O, and 3% too large at H. In four cells of amorphous InGaZnO₄, semicore potentials raised In's by 10%, Ga's by 9% and Zn's by 4%. No value here is corrected for that. In five defects' cells with the usual potentials, a cutoff of 600 eV or four k-points moved an element's in r²SCAN by under 1% on average. No larger cell was tried, and no second code has repeated a film.", "lab_check": "Against seven measured couplings of Zn, Ga and O in crystalline oxides and hydroxides, r²SCAN's median miss was 20%, which misses our bar of 15%, LAK's 20% and HSE06's 18%. r²SCAN's were 20 to 26% too small at three Ga, 43% at the one Zn, and up to 17% too large at three O. With semicore potentials, which we tried afterwards, its median miss was 18%. We found none at In or H, or in a film.", "series": "Quadrupole couplings: added H atoms in amorphous In–Ga oxide (In:Ga = 2:1)", "cell": {"name": "cell 6, site 120, from a search of the whole cell", "atoms_with_no_defect": "In48 Ga24 O108", "side_Å": 13.28, "film's_density_g/cm³": 6.44}, "charge": "−1", "hydrogen_is": "a hydroxyl", "atoms_within_4_Å_of_the_defect_or_described_below,_by_their_numbers_in_this_cell,_xyz_in_Å": "H 180: 0.00 0.00 0.00; O 136: 0.39 -0.86 0.24; O 177: 0.40 1.98 0.09; In 22: 1.78 -0.87 1.96; In 39: -0.44 -2.85 0.15; Ga 69: 2.09 1.87 -0.72; O 85: 2.86 0.21 -0.82; In 44: 1.73 -1.06 -2.18; In 23: 0.50 2.06 2.28; In 20: -0.12 0.90 -3.04; O 119: -0.04 0.28 3.30; O 84: -2.15 -2.42 -0.91; O 176: 2.39 1.13 2.13; O 120: -2.78 0.62 1.98; O 124: 1.13 -2.87 1.64; O 175: -2.09 0.07 -2.98; In 42: -3.32 -0.77 -1.32; In 16: -0.68 3.58 -0.71; O 149: 0.58 -2.90 -2.40; O 170: -1.28 2.74 -2.59", "about_this_form": ["Unlike most, this form came from a search of the whole cell, and its H lies within 3.5 Å of the site.", "Its H is bonded as at charge +1, and metals nearby trap the two further electrons. Except in Ga-rich films with no In, such forms nearly always lie over their site's form at +1 in HSE06, even with the Fermi level at the conduction edge.", "The film doesn't go back once this defect is undone, so its changes include a lasting rearrangement."], "nuclei": [{"nucleus": "²H of atom 180", "is": "a hydroxyl's H", "neighbours_(and_how_many_O_each_metal_has)": "nearest O at 0.971 and 2.02 Å; its O has In at 2.16 Å (5 O), In at 2.21 Å (6 O)", "C_Q_MHz": {"r²SCAN": 0.276, "LAK": 0.276, "HSE06": 0.278}, "η": {"r²SCAN": 0.04, "LAK": 0.04, "HSE06": 0.04}}, {"nucleus": "¹⁷O of atom 136", "is": "a hydroxyl's O", "neighbours_(and_how_many_O_each_metal_has)": "In at 2.16 Å (5 O), In at 2.21 Å (6 O); H at 0.971 Å", "from_the_defect_Å": 0.97, "in_the_perfect_film": "In at 2.08 Å (5 O), In at 2.16 Å (5 O), In at 2.20 Å (6 O)", "moved_from_there_Å": 0.65, "in_the_perfect_film_in_r²SCAN": {"C_Q_MHz": 4.3, "η": 0.41}, "C_Q_MHz": {"r²SCAN": -6.09, "LAK": -6.25, "HSE06": -6.17}, "η": {"r²SCAN": 0.88, "LAK": 0.79, "HSE06": 0.92}}, {"nucleus": "¹¹⁵In of atom 20", "is": "a metal with a share of the trapped electrons", "neighbours": "O at 2.09, 2.13 and 2.23 Å; nearest metal In at 2.83 Å", "from_the_defect_Å": 3.17, "in_the_perfect_film": "O at 2.06, 2.08, 2.11, 2.16 and 2.22 Å; nearest metal In at 3.16 Å", "moved_from_there_Å": 0.32, "s_electrons_gained_in_r²SCAN": 0.17, "in_the_perfect_film_in_r²SCAN": {"C_Q_MHz": -179, "η": 0.93}, "C_Q_MHz": {"r²SCAN": -373, "LAK": -388, "HSE06": -398}, "η": {"r²SCAN": 0.42, "LAK": 0.4, "HSE06": 0.41}}, {"nucleus": "¹¹⁵In of atom 44", "is": "a metal with a share of the trapped electrons", "neighbours": "O at 2.16, 2.18, 2.18 and 2.21 Å; nearest metal In at 2.83 Å", "from_the_defect_Å": 2.98, "in_the_perfect_film": "O at 2.04, 2.06, 2.08, 2.17 and 2.45 Å; nearest metal Ga at 3.22 Å", "moved_from_there_Å": 0.41, "s_electrons_gained_in_r²SCAN": 0.06, "in_the_perfect_film_in_r²SCAN": {"C_Q_MHz": 209, "η": 0.51}, "C_Q_MHz": {"r²SCAN": 229, "LAK": 233, "HSE06": 243}, "η": {"r²SCAN": 0.66, "LAK": 0.72, "HSE06": 0.69}}], "other_atoms_within_4_Å": {"columns": "the atom (and its neighbours), its distance from the defect in Å, C_Q in MHz in the perfect film in r²SCAN, the same here in r²SCAN, LAK and HSE06, and η here in r²SCAN", "rows": ["O 177 (In2Ga) 2.02 3.78 4.10 3.86 4.27 0.49", "In 22 (6 O) 2.78 281 308 305 324 0.61", "In 39 (5 O) 2.89 231 -206 -205 -216 0.70", "Ga 69 (4 O, was 5 O) 2.89 -19.3 -10.9 -11.0 -11.2 0.95", "O 85 (InGa2, was In2Ga2) 2.98 -4.42 -4.11 -3.94 -4.29 0.98", "In 23 (5 O) 3.11 236 334 328 348 0.41", "O 119 (In3Ga) 3.31 2.16 2.89 2.76 2.99 0.43", "O 84 (In3) 3.37 5.84 5.85 5.39 6.13 0.30", "O 176 (In2Ga, was In2Ga2) 3.40 -2.77 -4.66 -4.40 -4.85 0.94", "O 120 (In2Ga) 3.47 3.26 2.93 2.65 3.13 0.53", "O 124 (In4) 3.49 -1.80 1.72 1.60 -1.83 0.99", "O 175 (In3Ga) 3.64 -2.62 -0.96 -0.92 -0.93 0.66", "In 42 (5 O) 3.65 265 259 254 272 0.87", "In 16 (5 O) 3.71 208 187 185 198 0.68", "O 149 (In2Ga) 3.81 4.58 4.02 3.78 4.24 0.57", "O 170 (In3Ga) 3.99 3.17 3.20 2.98 3.35 0.46"]}, "run_times": ["r²SCAN ground state, with core levels and field gradients, in VASP, 2 runs (180 to 181 atoms): 545 to 621 s each on 16 vCPUs (AMD EPYC, Intel Xeon).", "LAK ground state, with core levels and field gradients, in VASP (181 atoms): 828 s on 16 vCPUs (AMD EPYC).", "HSE06 ground state, with core levels and field gradients, in VASP (181 atoms): 3,443 s on 16 vCPUs (AMD EPYC)."]}